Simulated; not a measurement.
{"formula": "Sr2PdO4", "space_group": "I4/mmm", "property": "electric field gradients and quadrupole couplings", "method": {"name": "r²SCAN", "program": "dft", "known_error": "In our tests on 74 crystals, 83 quadrupole couplings of various elements lay typically 10% from the measured ones, and within 25% four times in five, though small ones can be far off."}, "notes": ["The gradients are for atoms at rest. Vzz is the tensor's principal value of largest size. A coupling is the size of eQVzz/h, for the isotope's tabulated quadrupole moment Q (Stone, IAEA, INDC(NDS)-0833, 2021). A site's number counts its element's sites in the structure's order."], "caution": "Some of these results are doubtful; see the notes after them.", "values": {"sites": {"Sr": {"Vzz_1e21_V_per_m2": -3.22, "asymmetry": 0.0, "isotope": "87Sr", "quadrupole_coupling_size_MHz": 23.8, "highest_NQR_line_MHz": 3.96}, "Pd": {"Vzz_1e21_V_per_m2": null}, "O1": {"Vzz_1e21_V_per_m2": 20.0, "asymmetry": 0.03, "Vzz_axis": "at right angles to c (towards a neighbouring Pd)", "isotope": "17O", "quadrupole_coupling_size_MHz": 12.4, "highest_NQR_line_MHz": 3.72}, "O2": {"Vzz_1e21_V_per_m2": 12.0, "asymmetry": 0.0, "Vzz_axis": "along c (towards a neighbouring Pd)", "isotope": "17O", "quadrupole_coupling_size_MHz": 7.45, "highest_NQR_line_MHz": 2.23}}}, "structure": {"cell": {"a": 3.944, "c": 12.483}, "sites": [["Sr", "4e", 0, 0, 0.357], ["Pd", "2a", 0, 0, 0], ["O", "4c", 0, 0.5, 0], ["O", "4e", 0, 0, 0.162]], "relaxed_in": "r²SCAN", "starting_structure": "a calculated one from the Alexandria database"}, "ground_state": {"method": "r²SCAN", "program": "dft", "energy_above_hull_meV_per_atom": 50, "magnetic_order": "none"}, "notes_on_the_results": {"notes": ["In 10²¹ V/m², Vzz comes out as −5.78 (asymmetry 0.00) at Pd. That isn't given as a value, since it's what is left of large parts that cancel, on which our codes have disagreed.", "By Löwdin's projections, O1's p orbital along the axis of Vzz holds 1.33 electrons, and the two across it 1.81 each on average; O2's p orbital along the axis of Vzz holds 1.44 electrons, and the two across it 1.75 each on average. These counts move charge from anions to cations, so they compare only between sites with like neighbours, and to about 0.03 electron. In our tests such counts followed large changes of a gradient, but not always those of about 10%.", "At Sr, a coarser mesh of k-points may change the gradient by up to a quarter, or by 0.04 × 10²¹ V/m² where it is small."]}, "run_times": {"this_property": ["r²SCAN single point with electric field gradients (7 atoms, 3,969 k-points): 5 s on 16 vCPUs (AMD EPYC).", "r²SCAN single point with electric field gradients (7 atoms, 1,944 k-points): 26 s on 4 vCPUs (Intel Xeon).", "r²SCAN single point (7 atoms, 972 k-points): 21 s on 4 vCPUs (Intel Xeon).", "Together these used 4.5 vCPU-minutes."]}}